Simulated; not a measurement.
{"formula": "Ca9Sn3N2", "space_group": "P-3m1", "property": "phonon spectrum", "method": {"name": "harmonic phonons by finite displacements in r²SCAN", "program": "The DFT code for the forces and phonopy 4.13 for the interpolation, with our own scripts for the force constants and sums", "known_error": "In our tests on crystals that r²SCAN makes magnetic metals, the highest optical frequency at Γ, without any longitudinal shift, was typically 4% from the measured one and at worst 19% (12 crystals), but it gave a stable ferromagnet (hcp Co) a large imaginary mode in two programs."}, "notes": ["The force constants are from frozen waves at 4 distinct wavevectors, on a superlattice that is at least 13 Å across.", "The electrons are smeared by 0.15 eV, which weakens any anomaly that comes from the Fermi surface.", "The sums over the modes are given whether or not the crystal survives to each temperature, and leave out anharmonicity, thermal expansion, the electrons' part and the spins' part.", "The k-points can move a metal's low modes far: in our tests a denser mesh raised one by half in one metal, and made a large imaginary one real in another.", "The spectrum is that of this magnetic state, and weak moments that the real metal lacks could hide an instability.", "An instability that the Fermi surface causes between the calculated wavevectors could be missed, as could a weak one to a uniform strain.", "The Debye temperature is that of a Debye spectrum with the same mean frequency, and can lie far from the usual one, which rests on the sound waves.", "The dispersion's lines are in the reciprocal axes of the conventional cell, and run from Γ up to the wave that doubles the primitive cell. A point with * is interpolated, which is least sure for the lowest branches, and can make a real mode imaginary.", "The values leave out spin–orbit coupling.", "The remaining notes are on the crystal's structure and ground state.", "r²SCAN can give a metal moments that are too large, or that the real one lacks, and can choose the wrong order."], "values": {"has_imaginary_modes": false, "highest_frequency_cm-1": 430, "optical_frequencies_at_gamma_cm-1": [73, 73, 79, 79, 83, 91, 91, 91, 94, 94, 95, 95, 112, 113, 113, 139, 139, 143, 169, 169, 180, 192, 192, 197, 200, 200, 204, 204, 245, 246, 246, 267, 311, 387, 392, 392, 422, 422, 429], "frequencies_at_zone_boundary_cm-1": {"A": [44, 44, 58, 58, 60, 60, 61, 75, 81, 92, 92, 92, 109, 109, 113, 113, 114, 114, 137, 144, 144, 148, 155, 155, 183, 183, 204, 206, 206, 224, 224, 235, 235, 243, 265, 314, 391, 391, 392, 423, 423, 430], "M": [62, 66, 67, 69, 75, 79, 87, 89, 90, 93, 105, 105, 110, 110, 113, 117, 130, 138, 139, 141, 144, 151, 165, 165, 168, 178, 181, 193, 207, 216, 217, 218, 229, 238, 273, 290, 391, 392, 393, 418, 422, 425], "L": [71, 72, 75, 77, 78, 80, 88, 91, 91, 98, 98, 101, 104, 105, 110, 111, 114, 134, 135, 141, 145, 158, 172, 173, 175, 175, 196, 199, 206, 211, 217, 220, 229, 232, 270, 291, 391, 391, 392, 420, 422, 426]}, "dispersion_cm-1": {"(ζ, 0, 0)": {"ζ = 0": [0, 0, 0, 73, 73, 79, 79, 83, 91, 91, 91, 94, 94, 95, 95, 112, 113, 113, 139, 139, 143, 169, 169, 180, 192, 192, 197, 200, 200, 204, 204, 245, 246, 246, 267, 311, 387, 392, 392, 422, 422, 429], "ζ = 1/4*": [38, 42, 63, 69, 78, 82, 82, 88, 91, 93, 93, 96, 98, 107, 108, 113, 113, 120, 134, 141, 146, 161, 168, 169, 189, 189, 192, 197, 199, 206, 208, 236, 240, 243, 267, 302, 388, 392, 394, 420, 423, 425], "ζ = 1/2": [62, 66, 67, 69, 75, 79, 87, 89, 90, 93, 105, 105, 110, 110, 113, 117, 130, 138, 139, 141, 144, 151, 165, 165, 168, 178, 181, 193, 207, 216, 217, 218, 229, 238, 273, 290, 391, 392, 393, 418, 422, 425]}, "(ζ, ζ, 0)": {"ζ = 0": [0, 0, 0, 73, 73, 79, 79, 83, 91, 91, 91, 94, 94, 95, 95, 112, 113, 113, 139, 139, 143, 169, 169, 180, 192, 192, 197, 200, 200, 204, 204, 245, 246, 246, 267, 311, 387, 392, 392, 422, 422, 429], "ζ = 1/3*": [70, 72, 72, 72, 76, 76, 89, 92, 92, 96, 96, 98, 116, 116, 129, 129, 131, 131, 131, 140, 140, 143, 153, 153, 184, 184, 185, 198, 203, 203, 220, 220, 227, 236, 280, 280, 390, 390, 394, 422, 422, 422], "ζ = 1/2": [62, 66, 67, 69, 75, 79, 87, 89, 90, 93, 105, 105, 110, 110, 113, 117, 130, 138, 139, 141, 144, 151, 165, 165, 168, 178, 181, 193, 207, 216, 217, 218, 229, 238, 273, 290, 391, 392, 393, 418, 422, 425]}, "(0, 0, ζ)": {"ζ = 0": [0, 0, 0, 73, 73, 79, 79, 83, 91, 91, 91, 94, 94, 95, 95, 112, 113, 113, 139, 139, 143, 169, 169, 180, 192, 192, 197, 200, 200, 204, 204, 245, 246, 246, 267, 311, 387, 392, 392, 422, 422, 429], "ζ = 1/4*": [27, 27, 48, 66, 66, 69, 71, 71, 88, 91, 91, 92, 105, 105, 105, 112, 113, 113, 140, 140, 140, 163, 163, 165, 187, 187, 201, 203, 203, 214, 214, 242, 242, 244, 266, 312, 389, 391, 391, 423, 423, 429], "ζ = 1/2": [44, 44, 58, 58, 60, 60, 61, 75, 81, 92, 92, 92, 109, 109, 113, 113, 114, 114, 137, 144, 144, 148, 155, 155, 183, 183, 204, 206, 206, 224, 224, 235, 235, 243, 265, 314, 391, 391, 392, 423, 423, 430]}}, "density_of_states": {"bin_width_cm-1": 25, "percent_of_modes": [0, 1, 8, 18, 14, 9, 8, 9, 8, 6, 2, 2, 1, 0, 0, 7, 6, 1]}, "mean_frequency_cm-1": 182, "mean_frequency_by_element_cm-1": {"Ca": 169, "Sn": 86, "N": 385}, "debye_temperature_of_the_mean_frequency_K": 349, "widest_gap_cm-1": 73, "branch_groups": [{"branches": 34, "range_cm-1": [0, 246], "kinetic_energy_percent": {"Ca": 72, "Sn": 26}}, {"branches": 2, "range_cm-1": [263, 314], "kinetic_energy_percent": {"Ca": 94}}, {"branches": 3, "range_cm-1": [387, 395], "kinetic_energy_percent": {"N": 89, "Ca": 11}}, {"branches": 3, "range_cm-1": [418, 430], "kinetic_energy_percent": {"N": 92}}], "zero_point_energy_meV_per_atom": 33.8, "vibrational_free_energy_meV_per_atom": {"50 K": 33, "100 K": 29, "200 K": 10, "298 K": -20, "600 K": -153, "1000 K": -389}, "vibrational_entropy_J_per_K_mol_atoms": {"50 K": 3.7, "100 K": 11.7, "200 K": 24.6, "298 K": 33.4, "600 K": 50.1, "1000 K": 62.7}, "isochoric_heat_capacity_J_per_K_mol_atoms": {"50 K": 7.7, "100 K": 15.3, "200 K": 21.1, "298 K": 23.0, "600 K": 24.4, "1000 K": 24.8}, "isochoric_specific_heat_at_298_K_J_per_g_K": 0.432, "mean_on_site_force_constant_N_per_m": {"Ca": 79, "Sn": 54, "N": 127}, "rms_displacement_along_one_axis_at_298_K_Å": {"Ca": 0.108, "Sn": 0.101, "N": 0.086}, "rms_displacement_along_one_axis_at_0_K_Å": {"Ca": 0.055, "Sn": 0.042, "N": 0.059}, "rms_displacement_by_axis_at_298_K_Å": {"Ca": {"c": 0.109, "perpendicular to c": 0.108}, "Sn": {"c": 0.101, "perpendicular to c": 0.101}, "N": {"c": 0.086, "perpendicular to c": 0.087}}}, "structure": {"cell": {"a": 6.966, "c": 8.562}, "sites": [["Ca", "3e", 0.5, 0, 0], ["Ca", "6i", 0.1751, 0.8249, 0.3203], ["Sn", "1a", 0, 0, 0], ["Sn", "2d", "1/3", "2/3", 0.661], ["N", "2d", "1/3", "2/3", 0.1667]], "relaxed_in": "r²SCAN", "starting_structure": "a calculated one from the Alexandria database"}, "ground_state": {"method": "r²SCAN", "program": "dft", "energy_above_hull_meV_per_atom": 0, "magnetic_order": "ferromagnetic"}, "notes_on_the_results": {"notes": ["The zone's boundary is listed only where a wave doubles the cell. The softest mode there has 50% of its kinetic energy on Sn and 46% on Ca, and moves the atoms mostly perpendicular to c.", "The forces are those of its calculated ferromagnetic order at 0 K."]}, "run_times": {"this_property": ["r²SCAN single point, 48 runs (spin-polarised): from 19 s (14 atoms, 144 k-points) to 3.0 min (28 atoms, 72 k-points) on 16 vCPUs (AMD EPYC), summing to 95 min.", "phonopy, phonon spectrum and thermal properties from given force constants (14 atoms): 2 s on 4 vCPUs (AMD EPYC).", "phonopy, phonon density of states from given force constants (14 atoms): 2 s on 4 vCPUs (AMD EPYC).", "phonopy, phonon dispersion from given force constants (14 atoms): 2 s on 4 vCPUs (AMD EPYC).", "Together these used 25 vCPU-hours."]}}